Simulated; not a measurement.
{"formula": "C14H14N2S3", "space_group": "P-1", "property": "effective masses", "method": {"name": "r²SCAN+rVV10 without spin–orbit coupling or phonons, as the bare bands' conductivity masses, averaged over each edge's carriers at 300 K", "program": "The DFT code and BoltzTraP2 26.3.1", "known_error": "We have no test on crystals of molecules, whose masses depend strongly on the functional, and whose real carriers often hop as small polarons."}, "notes": ["A carrier's mass is the harmonic mean over directions.", "The distance to the next band is the least at one k-point, among the states within 0.1 eV of the edge.", "Values are capped at 50 mₑ. A heavier mass is only rough, and the interpolation's noise can make it far too light.", "Coordinates of k are in the reciprocal axes of the conventional cell.", "The remaining notes are on the crystal's structure and ground state.", "In a crystal of molecules, the gap in r²SCAN+rVV10 was typically 35 to 45% narrower than by G₀W₀ in our tests."], "structure": {"cell": {"a": 7.749, "b": 9.475, "c": 10.587, "alpha": 65.81, "beta": 77.78, "gamma": 79.19}, "sites": [["C", "2i", 0.0408, 0.2261, 0.4607], ["C", "2i", 0.047, 0.8138, 0.6197], ["C", "2i", 0.0274, 0.3024, 0.9925], ["C", "2i", 0.0535, 0.6782, 0.4709], ["C", "2i", 0.0937, 0.1437, 0.0504], ["C", "2i", 0.1048, 0.3752, 0.8567], ["C", "2i", 0.2238, 0.7574, 0.6339], ["C", "2i", 0.2212, 0.0965, 0.9587], ["C", "2i", 0.231, 0.623, 0.4835], ["C", "2i", 0.2325, 0.1688, 0.4786], ["C", "2i", 0.2863, 0.8257, 0.1341], ["C", "2i", 0.3116, 0.9412, 0.9863], ["C", "2i", 0.3168, 0.6618, 0.5656], ["C", "2i", 0.4073, 0.2604, 0.2068], ["H", "2i", 0.0127, 0.3546, 0.5919], ["H", "2i", 0.0259, 0.1119, 0.3273], ["H", "2i", 0.0742, 0.6387, 0.9529], ["H", "2i", 0.0471, 0.0639, 0.1545], ["H", "2i", 0.0782, 0.4949, 0.787], ["H", "2i", 0.1611, 0.7758, 0.1586], ["H", "2i", 0.2435, 0.0713, 0.5794], ["H", "2i", 0.2826, 0.8822, 0.2061], ["H", "2i", 0.2888, 0.7875, 0.6992], ["H", "2i", 0.2992, 0.2609, 0.4778], ["H", "2i", 0.3007, 0.5493, 0.4284], ["H", "2i", 0.3937, 0.7308, 0.1544], ["H", "2i", 0.4538, 0.6164, 0.5789], ["H", "2i", 0.4514, 0.6723, 0.9891], ["N", "2i", 0.4063, 0.9145, 0.88], ["N", "2i", 0.4849, 0.7677, 0.9004], ["S", "2i", 0.2579, 0.2506, 0.7991], ["S", "2i", 0.3276, 0.4411, 0.1931], ["S", "2i", 0.3663, 0.09, 0.3555]], "relaxed_in": "r²SCAN+rVV10", "starting_structure": "a measured one from the Crystallography Open Database"}, "values": {"electron_mass_mₑ": 1.8, "electron_masses_by_direction_mₑ": {"at 3° from [1−10]": 0.68, "at 12° from [11−1]": 8.2, "at 11° from [101]": 14}, "electron_density_of_states_mass_mₑ": 3.2, "effective_density_of_conduction_states_at_300_K_per_cm3": 1.4e+20, "conduction_bottom_at": "zone-boundary point k = (0.5, 0.5, 0)", "distance_to_the_next_conduction_band_eV": 0.21, "hole_mass_mₑ": 1.7, "hole_masses_by_direction_mₑ": {"at 9° from [1−10]": 0.64, "at 20° from [110]": 6.5, "normal to the ab plane": "over 50"}, "hole_density_of_states_mass_mₑ": 3.7, "effective_density_of_valence_states_at_300_K_per_cm3": 1.8e+20, "valence_top_at": "Γ", "distance_to_the_next_valence_band_eV": 0.12}, "ground_state": {"method": "r²SCAN+rVV10", "program": "dft", "energy_above_hull_meV_per_atom": 211, "magnetic_order": "none"}, "notes_on_the_results": {"notes": ["Holes, whose edge lies at Γ: 0.64 mₑ at 9° from [1−10], 6.45 at 20° from [110] and 280 normal to the ab plane, with a harmonic mean of 1.73. Their density-of-states mass, with all bands and valleys, is 3.66 mₑ. At the edge's own wavevector, the next band lies 0.25 eV lower. Among the states within 0.1 eV of the edge, that vertical distance falls to about 0.12 eV.", "The remaining notes are on the crystal's structure and ground state.", "Its volume ends 7% smaller than in the measured structure from which it began. The calculation leaves out thermal and zero-point expansion."]}, "run_times": {"this_property": ["r²SCAN+rVV10 single point with band energies, 5 runs (66 atoms, 18 k-points): from 21 s (bands at 42 k-points) to 97 s (bands at 268 k-points) on 16 vCPUs, summing to 5.0 min.", "BoltzTraP2, band interpolation and Boltzmann transport (66 atoms, 5 bands, 564 irreducible k-points): 5 s on 4 vCPUs (AMD EPYC).", "Together these used 81 vCPU-minutes."]}}